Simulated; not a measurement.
{"fragment": "CH3CHCH", "formula": "C3H5", "face": "Cu(111)", "about": "Part of a network of reactions for the thermal atomic layer deposition of Cu on itself. The slab was cut from the crystal at rev-vdW-DF2's lattice (a = 3.608 Å), and is 6.2 Å thick, with its lowest 50% of atoms held. In rev-vdW-DF2's tests of this slab with Cl, CO and an adatom, a finer k-mesh than the energies' moved an energy of adsorption by up to 0.02 eV (1.4%), a wider cell (where the site was the same) by 0.03 eV (2.2%), and more held layers by 0.04 eV (3.0%), where the percentages are of those energies' mean size.", "method": "Plane-wave PAW DFT. rev-vdW-DF2 made the structures and vibrations, from starts that learned potentials proposed, and r²SCAN+rVV10, optB88-vdW and RPBE are single points on those structures. optB88-vdW is close kin to rev-vdW-DF2, so their agreement shows little, and RPBE has no dispersion, so it binds large fragments too weakly. A star marks what is adsorbed. Each fragment is alone in its cell on a clean face, where a film that grows is crowded and rough. Energies are electronic, with no zero-point energy unless they say so. The slab is Cu64, with its lowest 32 atoms held, in a cell of 0.90 nm² by 25 Å, with a dipole correction. Its k-mesh is 2×2 shifted for structures and 4×4 shifted for energies, which are extrapolated from a Gaussian smearing of 0.2 eV. Each energy had a search for lower electronic states. rev-vdW-DF2's also tested for a magnet, and the other methods have spin only where it found one. Free molecules and solids were relaxed in rev-vdW-DF2 too, in cells and meshes of their own, and each method has one cutoff for them and the slab. Atoms count as bonded within 1.22 times the sum of their covalent radii plus 0.1 Å, and hollows of different stacking aren't told apart. Wavenumbers are with the slab held still, so by the reduced mass the stretch of a bond to one of its atoms is too low, by up to about half where that atom is much the lighter.", "search": "The learned potential PET-MAD relaxed 112 starts, which were made by docking it at random sites. It then tried 64 changes to the lowest. Another learned potential relaxed 144 more starts. DFT relaxed 5 of the proposed structures.", "known_errors": ["Against 9 binding energies of H, O and small molecules on Ru, Rh and Ir, derived from measurements, the mean absolute error was 0.33 eV (29% of the mean size) in rev-vdW-DF2, 0.49 (43%) in r²SCAN+rVV10, 0.33 (29%) in optB88-vdW and 0.29 (25%) in RPBE. In rev-vdW-DF2, all of them were too strong. RPBE's error is mostly that of NH₃ and two alkanes, which it binds too weakly or not at all. In rev-vdW-DF2, 7 differences between them of over 0.2 eV (0.61 on average) were 25% off, and 100% had the right sign. So rev-vdW-DF2 missed our pass mark (0.2 eV and 25%, with differences under 50% off and 85% right in sign). Trends between faces are barely tested. No measured case had a halogen, a precursor or a large ligand, or was on Mo or a compound.", "A random 75 early fragments were searched again, about three times as hard and from another seed. In rev-vdW-DF2 that found a state over 0.1 eV lower (3% of a mean formation energy) in 6 of them, by at most 0.8 eV. The larger ones among them had had about 50 to 65 starts on PET-MAD, where later ones have 112."], "formation_energy_eV": {"reaction": "3 CH4(g) → CH3CHCH* + 3.5 H2(g)", "rev-vdW-DF2": 3.17, "r²SCAN+rVV10": 3.25, "optB88-vdW": 3.16, "RPBE": 4.14, "range": "0.98 eV, 29% of their mean size (0.09 eV without RPBE)", "signs": "agree"}, "in_rev-vdW-DF2": {"bonded": "C to 3 Cu; C to 1 Cu", "bonds_to_the_slab_Å": {"C1–Cu(s)": [1.99, 2.13, 2.27], "C3–Cu(s)": [2.36]}, "own_bonds_Å": {"C1–H2": 1.12, "C1–C3": 1.38, "C3–H4": 1.1, "C3–C5": 1.5, "C5–H6": 1.1, "C5–H7": 1.1, "C5–H8": 1.1}, "bader_charge_e": -0.35, "bader_charges_e": {"C1": -0.38, "H2": 0.0, "C3": -0.06, "H4": 0.02, "C5": 0.02, "H6": 0.02, "H7": 0.02, "H8": 0.01}, "work_function_eV": {"clean": 5.02, "with_it": 4.37}, "d_band_centre_of_the_bonded_atoms_when_clean_eV": -2.44, "largest_move_of_a_slab_atom_Å": 0.12, "wavenumbers_cm-1": "52 59 140 172 217 252 307 545 685 879 925 998 1037 1199 1264 1348 1406 1419 1470 2774 2924 2961 2980 3017", "poses_and_their_eV_above_it_on_the_structures_mesh": [["C to 3 Cu; C to 1 Cu", 0.0], ["C to 3 Cu", 0.03]], "structure_Å": "C1 0.00 0.00 1.57; H2 -0.92 0.48 1.99; C3 0.38 -1.08 2.34; H4 1.38 -1.52 2.21; C5 -0.40 -1.62 3.50; H6 -0.50 -2.72 3.43; H7 0.12 -1.41 4.45; H8 -1.41 -1.19 3.55; Cu(s) -1.47 0.74 0.01; Cu(s) -0.20 -1.52 0.09; Cu(s) 1.11 0.77 0.11"}, "run_times": ["a search for a fragment's poses with the learned potential PET-MAD (72 atoms): 546 s on 16 vCPUs (AMD EPYC).", "relaxations with a learned potential, and not DFT (72 atoms): 21 s on one shared H100.", "rev-vdW-DF2 relaxation of a slab, 6 runs (64 to 72 atoms): 33 to 265 s each on 16 vCPUs (AMD EPYC, Intel Xeon).", "rev-vdW-DF2 single point on a slab, with a search for lower electronic states, 3 runs (64 to 72 atoms): 22 to 573 s each on 16 vCPUs (AMD EPYC, Intel Xeon).", "r²SCAN+rVV10 single point on a slab, with a search for lower electronic states, 2 runs (64 to 72 atoms): 210 to 227 s each on 16 vCPUs (AMD EPYC).", "optB88-vdW single point on a slab, with a search for lower electronic states, 2 runs (64 to 72 atoms): 73 to 85 s each on 16 vCPUs (AMD EPYC, Intel Xeon).", "RPBE single point on a slab, with a search for lower electronic states, 2 runs (64 to 72 atoms): 50 s each on 16 vCPUs (AMD EPYC).", "rev-vdW-DF2 force constants of an adsorbate by finite differences in the DFT code, 2 runs (72 atoms): 533 to 572 s each on 16 vCPUs (Intel Xeon)."]}